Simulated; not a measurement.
{"fragment": "AlHI", "formula": "AlHI", "face": "Ni₂Al₃(10-11)", "about": "Part of a network of reactions for the thermal atomic layer deposition of Ni2Al3 on itself. The slab was cut from the crystal at rev-vdW-DF2's lattice (a = 4.023, c = 4.895 Å), and is 8.5 Å thick, with its lowest 56% of atoms held and Al outermost. In rev-vdW-DF2 it had the lowest surface energy of 27 endings of 9 low-index faces that aren't polar, each in its smallest cell, at chemical potentials midway between those of the film's equilibria with its two neighbouring solids. In rev-vdW-DF2's tests of this slab with Cl, CO and an adatom, a finer k-mesh than the energies' moved an energy of adsorption by up to 0.01 eV (0.9%), a wider cell (where the site was the same) by 0.01 eV (0.9%), and more held layers by 0.04 eV (2.9%), where the percentages are of those energies' mean size.", "method": "Plane-wave PAW DFT. rev-vdW-DF2 made the structures and vibrations, from starts that learned potentials proposed, and r²SCAN+rVV10, optB88-vdW and RPBE are single points on those structures. optB88-vdW is close kin to rev-vdW-DF2, so their agreement shows little, and RPBE has no dispersion, so it binds large fragments too weakly. A star marks what is adsorbed. Each fragment is alone in its cell on a clean face, where a film that grows is crowded and rough. Energies are electronic, with no zero-point energy unless they say so. The slab is Al60Ni30, with its lowest 50 atoms held, in a cell of 1.21 nm² by 25 Å, with a dipole correction. Its k-mesh is 2×2 shifted for structures and 3×3 for energies, which are extrapolated from a Gaussian smearing of 0.2 eV. Each energy had a search for lower electronic states. rev-vdW-DF2's also tested for a magnet, and the other methods have spin only where it found one. Free molecules and solids were relaxed in rev-vdW-DF2 too, in cells and meshes of their own, and each method has one cutoff for them and the slab. Atoms count as bonded within 1.22 times the sum of their covalent radii plus 0.1 Å, and hollows of different stacking aren't told apart. Wavenumbers are with the slab held still, so by the reduced mass the stretch of a bond to one of its atoms is too low, by up to about half where that atom is much the lighter.", "search": "The learned potential PET-MAD relaxed 40 starts, which were made by docking it at random sites. It then tried 16 changes to the lowest. Another learned potential relaxed 96 more starts. DFT relaxed 5 of the proposed structures.", "known_errors": ["Against 9 binding energies of H, O and small molecules on Ru, Rh and Ir, derived from measurements, the mean absolute error was 0.33 eV (29% of the mean size) in rev-vdW-DF2, 0.49 (43%) in r²SCAN+rVV10, 0.33 (29%) in optB88-vdW and 0.29 (25%) in RPBE. In rev-vdW-DF2, all of them were too strong. RPBE's error is mostly that of NH₃ and two alkanes, which it binds too weakly or not at all. In rev-vdW-DF2, 7 differences between them of over 0.2 eV (0.61 on average) were 25% off, and 100% had the right sign. So rev-vdW-DF2 missed our pass mark (0.2 eV and 25%, with differences under 50% off and 85% right in sign). Trends between faces are barely tested. No measured case had a halogen, a precursor or a large ligand, or was on Mo or a compound.", "In all 26 whole reactions that were checked against tabulated enthalpies (of metal halides, carbonyls and RuO₄), all four methods put the way from the gaseous precursor to the film too far uphill, by a mean 1.6 to 1.9 eV a molecule (47% to 57% of the mean size). Their spread doesn't show this error, and how it's shared among the steps is unknown.", "A random 75 early fragments were searched again, about three times as hard and from another seed. In rev-vdW-DF2 that found a state over 0.1 eV lower (3% of a mean formation energy) in 6 of them, by at most 0.8 eV. The larger ones among them had had about 50 to 65 starts on PET-MAD, where later ones have 112."], "first_starts_that_became_something_else_on_PET-MAD": {"AlH* + I*": 11, "Al* + H* + I*": 2, "AlI* + H*": 1}, "formation_energy_eV": {"reaction": "Al(solid) + HI(g) → AlHI*", "rev-vdW-DF2": -2.04, "r²SCAN+rVV10": -2.14, "optB88-vdW": -2.21, "RPBE": -1.83, "range": "0.38 eV, 18% of their mean size (0.17 eV without RPBE)", "signs": "agree"}, "in_rev-vdW-DF2": {"bonded": "Al to 4 Al; H to 1 Al", "bonds_to_the_slab_Å": {"Al1–Al(s)": [2.69, 2.74, 2.74, 2.91], "H2–Al(s)": [1.73]}, "own_bonds_Å": {"Al1–H2": 1.75, "Al1–I3": 2.53}, "bader_charge_e": -0.63, "bader_charges_e": {"Al1": 0.91, "H2": -0.83, "I3": -0.72}, "work_function_eV": {"clean": 3.87, "with_it": 4.69}, "largest_move_of_a_slab_atom_Å": 0.27, "wavenumbers_cm-1": "18 21 78 112 173 368 440 1091 1401", "poses_and_their_eV_above_it_on_the_structures_mesh": [["Al to 4 Al; H to 1 Al", 0.0], ["Al to 4 Al; H to 1 Al", 0.06], ["Al to 4 Al; H to 1 Al; I to 1 Al", 0.11], ["Al to 2 Al; H to 1 Al; I to 1 Al", 0.13], ["Al to 4 Al; H to 1 Al", 0.15]], "structure_Å": "Al1 0.00 0.00 2.00; H2 -0.89 -1.49 1.79; I3 0.15 0.25 4.51; Al(s) 0.91 1.53 -0.01; Al(s) -1.14 -1.91 0.12; Al(s) 1.70 -1.04 0.12; Al(s) -1.72 1.00 0.12"}, "run_times": ["a search for a fragment's poses with the learned potential PET-MAD (93 atoms): 158 s on 16 vCPUs (AMD EPYC).", "relaxations with a learned potential, and not DFT (93 atoms): 18 s on one shared H100.", "rev-vdW-DF2 relaxation of a slab, 6 runs (90 to 93 atoms): 31 to 175 s each on 16 vCPUs (AMD EPYC, Intel Xeon).", "rev-vdW-DF2 single point on a slab, with a search for lower electronic states, 3 runs (90 to 93 atoms): 43 to 650 s each on 16 vCPUs (AMD EPYC, Intel Xeon).", "r²SCAN+rVV10 single point on a slab, with a search for lower electronic states, 2 runs (90 to 93 atoms): 133 to 135 s each on 16 vCPUs (AMD EPYC).", "optB88-vdW single point on a slab, with a search for lower electronic states, 2 runs (90 to 93 atoms): 32 to 44 s each on 16 vCPUs (AMD EPYC).", "RPBE single point on a slab, with a search for lower electronic states, 2 runs (90 to 93 atoms): 42 to 74 s each on 16 vCPUs (AMD EPYC, Intel Xeon).", "rev-vdW-DF2 force constants of an adsorbate by finite differences in the DFT code (93 atoms): 209 s on 16 vCPUs (AMD EPYC)."]}